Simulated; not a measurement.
{"material": "amorphous Zr₆₀Sr₄₀ oxide", "family": "amorphous high-κ oxides", "design": {"base": "Zr", "second": "Sr", "second_percent": 40, "third": null, "third_percent": 0, "fourth": null, "fourth_percent": 0, "nitrogen": 0}, "nominal_atomic_percent": {"O": 61.54, "Sr": 15.38, "Zr": 23.08}, "method": "One cell of this glass, which learned potentials quenched from the melt and DFT then relaxed. One cell's values scatter about the glass's. Springs kept the hot anions from pairing. So fast a quench leaves more disorder than a real glass has, and the composition may really crystallise or unmix. VASP then calculated the cells in r²SCAN+rVV10 at one k-point, without spin. A cell counts as relaxed if no force is over 0.15 eV/Å. A learned potential proposes how the ions follow a strain or a field, and directions in which it slides are pinned. That can leave one cell's modulus a fifth too high. The moduli are Voigt's averages, an upper bound. Neighbours are counted within 1.32 times the cation's usual distance to its three nearest anions, and their means are over the cations. The mean bond length averages each kind of bond's median. The formation energy is from the elements' crystals and molecules, whose runs had their own cutoff and k-meshes, with no correction. The electrons' responses are plain r²SCAN's. The spectrum is of independent electrons on a finer mesh, with the empty bands raised by HSE06's shift. Tauc's line is fitted where α is 30,000 to 200,000 per cm, and no gap is given where it ends well below the cells' lowest transitions. The index is at 633 nm, from ε∞ in a finite field, with that spectrum's dispersion.", "check_against_measurements": {"summary": "Against measurements on dense films and bulk glasses of oxides and oxynitrides, this method's mean error, and its root-mean-square error in a change, were: density 1% low and 5% (45 cases); Young's modulus 18% low and 21% (29 cases); index 1% high and 3% (34 cases); dielectric constant κ 3% low and 37% (76 cases); Tauc gap 13% low and 23% (31 cases, and 1 with no value). Over amorphous materials of all sorts, they were 1% high and 2% for 50 bond lengths, and 1% high and 13% for 53 coordination numbers. No formation energy or thermal conductivity was compared.", "properties": {"density": {"bar": "met", "least_change_taken_as_resolved": "12%"}, "Young's modulus": {"bar": "missed, with an error in a change of 21% (23% among films), against a bar of 11% and 64% for predicting no change", "least_change_taken_as_resolved": "26%"}, "refractive index": {"bar": "missed, with an error in a change of 4.1% among films, against a bar of 3.5% and 19% for predicting no change", "least_change_taken_as_resolved": "7%"}, "dielectric constant κ": {"bar": "missed, with an error in a change of 37% (45% among films), against a bar of 15% and 90% for predicting no change", "least_change_taken_as_resolved": "57%"}, "Tauc gap": {"bar": "missed, with an error in a change of 23%, against a bar of 9% and 39% for predicting no change", "least_change_taken_as_resolved": "26%"}, "mean bond length": {"bar": "missed, with an error in a change of 2.7% among films, against a bar of 2% and 22% for predicting no change", "least_change_taken_as_resolved": "4%"}, "mean coordination number": {"bar": "missed, with an error in a change of 13% (15% among films), against a bar of 10% and 69% for predicting no change", "least_change_taken_as_resolved": "17%"}}}, "known_limit": "In the comparison with measurements, five of nine films with much La or Zr had a calculated κ of 1.6 to 1.8 times the measured one, though two of LaLuO₃ had a third too little. So a rise in κ that comes from adding either may not be real.", "atoms_in_the_cell": {"O": 61, "Sr": 15, "Zr": 23}, "density_g_per_cm3": 4.942, "youngs_modulus_gpa": 93.532, "mean_coordination": 6.474, "mean_bond_length_angstrom": 2.327, "formation_energy_ev_per_atom": -3.531, "static_dielectric_constant": 22.602, "refractive_index": 1.993, "tauc_gap_ev": 5.279, "bulk_modulus_gpa": 86.207, "shear_modulus_gpa": 35.451, "electronic_dielectric_constant": 3.844, "hse06_gap_between_levels_at_gamma_ev": 4.964, "failures": [], "structure_from_the_learned_potential": {"cubic_cell_side_angstrom": 11.4, "positions_angstrom": {"O": [[9.08, 1.002, 2.66], [6.347, 4.22, 6.683], [2.365, 3.897, 10.602], [6.656, 10.724, 0.139], [3.719, 7.699, 2.735], [4.051, 10.55, 10.169], [11.285, 7.042, 10.236], [3.905, 6.378, 5.161], [5.922, 8.159, 4.341], [0.156, 0.178, 5.671], [9.364, 0.495, 11.117], [3.465, 10.901, 1.674], [1.461, 5.781, 0.922], [11.36, 2.161, 9.508], [2.691, 9.4, 5.128], [8.829, 0.423, 5.393], [1.566, 2.481, 6.832], [3.906, 4.809, 2.457], [6.183, 0.446, 5.7], [4.682, 8.646, 8.307], [9.038, 4.386, 6.988], [0.645, 4.822, 8.239], [2.693, 6.814, 9.094], [5.213, 5.401, 10.298], [8.222, 6.87, 5.751], [1.304, 5.442, 3.85], [2.381, 2.445, 2.268], [1.366, 9.099, 8.622], [10.254, 7.835, 7.851], [8.308, 6.125, 11.364], [8.314, 3.83, 1.564], [6.265, 11.197, 8.343], [9.967, 9.381, 4.551], [11.071, 2.241, 4.089], [8.411, 7.741, 2.904], [7.6, 8.501, 9.534], [2.198, 8.5, 0.127], [6.034, 1.743, 2.671], [6.012, 2.876, 9.202], [9.351, 4.977, 3.854], [3.567, 4.025, 8.125], [8.09, 2.821, 4.565], [11.126, 3.584, 1.64], [1.183, 7.077, 6.189], [1.521, 11.336, 11.367], [10.232, 6.352, 1.655], [0.589, 11.211, 2.781], [6.195, 6.652, 1.471], [11.019, 9.375, 0.784], [7.298, 10.372, 3.387], [9.553, 11.089, 8.28], [7.289, 6.051, 8.624], [7.615, 9.281, 6.643], [8.256, 1.906, 7.784], [8.691, 3.223, 10.025], [5.188, 8.249, 10.939], [6.733, 5.259, 3.686], [3.235, 1.707, 9.435], [3.916, 2.692, 4.639], [1.065, 8.213, 2.799], [4.583, 2.313, 0.413]], "Sr": [[10.639, 6.904, 4.136], [0.403, 9.451, 6.469], [4.886, 2.166, 7.064], [5.357, 9.418, 1.915], [4.739, 6.125, 7.739], [10.7, 9.559, 9.81], [10.485, 2.398, 6.415], [2.314, 4.572, 5.865], [4.957, 9.648, 6.163], [7.121, 1.95, 0.403], [10.36, 4.739, 10.948], [1.961, 1.187, 4.507], [11.355, 1.33, 0.955], [3.647, 6.461, 0.492], [8.74, 10.114, 1.352]], "Zr": [[7.859, 11.367, 7.126], [10.415, 11.351, 4.14], [4.285, 3.567, 10.107], [6.66, 6.802, 10.611], [1.498, 4.36, 2.229], [9.565, 3.133, 3.046], [8.334, 7.612, 7.68], [3.368, 0.655, 11.223], [0.242, 7.41, 0.827], [0.799, 6.775, 8.349], [8.117, 5.853, 2.011], [6.035, 9.9, 9.851], [5.127, 6.419, 3.511], [1.689, 3.063, 8.759], [7.588, 3.88, 8.393], [4.319, 2.858, 2.717], [9.538, 1.435, 9.436], [2.388, 7.649, 4.348], [1.676, 9.952, 1.596], [7.239, 0.953, 4.055], [7.888, 8.725, 4.508], [7.849, 4.727, 5.372], [3.054, 8.761, 9.585]]}}, "structure_relaxed_by_dft": {"cubic_cell_side_angstrom": 11.382, "positions_angstrom": {"O": [[9.077, 1.0, 2.653], [6.329, 4.204, 6.673], [2.368, 3.904, 10.598], [6.643, 10.702, 0.145], [3.697, 7.69, 2.717], [4.048, 10.542, 10.184], [11.257, 7.028, 10.219], [3.9, 6.369, 5.154], [5.898, 8.164, 4.321], [0.168, 0.19, 5.663], [9.353, 0.463, 11.081], [3.453, 10.897, 1.709], [1.445, 5.761, 0.928], [11.347, 2.166, 9.519], [2.664, 9.41, 5.098], [8.819, 0.438, 5.386], [1.59, 2.45, 6.832], [3.901, 4.814, 2.448], [6.164, 0.445, 5.686], [4.673, 8.669, 8.285], [9.028, 4.393, 6.978], [0.65, 4.811, 8.221], [2.698, 6.809, 9.082], [5.211, 5.391, 10.285], [8.198, 6.859, 5.737], [1.304, 5.441, 3.854], [2.381, 2.424, 2.24], [1.358, 9.087, 8.627], [10.246, 7.824, 7.828], [8.304, 6.084, 11.335], [8.299, 3.808, 1.56], [6.26, 11.21, 8.342], [9.942, 9.375, 4.549], [11.079, 2.248, 4.07], [8.398, 7.727, 2.9], [7.597, 8.49, 9.531], [2.193, 8.476, 0.139], [6.034, 1.757, 2.661], [6.012, 2.858, 9.205], [9.329, 4.977, 3.839], [3.571, 4.027, 8.115], [8.086, 2.816, 4.561], [11.104, 3.569, 1.623], [1.188, 7.084, 6.176], [1.517, 11.301, 11.361], [10.209, 6.326, 1.657], [0.583, 11.181, 2.781], [6.19, 6.665, 1.459], [10.992, 9.354, 0.791], [7.286, 10.358, 3.38], [9.563, 11.077, 8.238], [7.26, 6.048, 8.601], [7.597, 9.266, 6.637], [8.247, 1.913, 7.763], [8.686, 3.219, 10.011], [5.157, 8.234, 10.902], [6.703, 5.224, 3.666], [3.226, 1.702, 9.437], [3.902, 2.691, 4.626], [1.046, 8.186, 2.8], [4.584, 2.323, 0.422]], "Sr": [[10.609, 6.896, 4.153], [0.399, 9.454, 6.478], [4.875, 2.147, 7.067], [5.344, 9.403, 1.916], [4.734, 6.133, 7.713], [10.662, 9.545, 9.8], [10.498, 2.396, 6.398], [2.323, 4.535, 5.85], [4.915, 9.652, 6.123], [7.112, 1.942, 0.386], [10.376, 4.722, 10.921], [2.005, 1.115, 4.48], [11.321, 1.31, 0.949], [3.623, 6.44, 0.475], [8.716, 10.085, 1.354]], "Zr": [[7.851, 11.352, 7.112], [10.399, 11.336, 4.134], [4.288, 3.567, 10.096], [6.653, 6.791, 10.6], [1.486, 4.337, 2.236], [9.554, 3.129, 3.037], [8.319, 7.6, 7.672], [3.359, 0.667, 11.236], [0.236, 7.394, 0.832], [0.797, 6.773, 8.334], [8.113, 5.84, 1.998], [6.019, 9.887, 9.827], [5.113, 6.414, 3.488], [1.695, 3.053, 8.753], [7.58, 3.876, 8.378], [4.316, 2.862, 2.696], [9.525, 1.436, 9.412], [2.368, 7.624, 4.347], [1.675, 9.923, 1.608], [7.227, 0.954, 4.042], [7.865, 8.706, 4.508], [7.826, 4.716, 5.355], [3.053, 8.757, 9.584]]}}, "run_times": ["melt and quench on the learned potential PET-MAD-S 1.6 (with VASP's single points, to correct its pressure), 6 runs (99 to 101 atoms): 3,322 to 7,660 s each on 4 vCPUs (AMD EPYC, Intel Xeon).", "r²SCAN+rVV10 relaxation in VASP, 6 runs (99 to 101 atoms): 293 to 889 s each on 16 vCPUs (AMD EPYC, Intel Xeon).", "r²SCAN response to a field in VASP, 4 runs (99 to 101 atoms): 1,334 to 3,180 s each on 16 vCPUs (AMD EPYC, Intel Xeon).", "r²SCAN+rVV10 force constants in VASP, 4 runs (99 to 101 atoms): 564 to 1,047 s each on 16 vCPUs (AMD EPYC, Intel Xeon).", "r²SCAN+rVV10 elastic constants in VASP, 6 runs (99 to 101 atoms): 762 to 1,721 s each on 16 vCPUs (AMD EPYC, Intel Xeon).", "HSE06 levels in VASP, 4 runs (99 to 101 atoms): 311 to 432 s each on 16 vCPUs (AMD EPYC, Intel Xeon).", "r²SCAN optical spectrum in VASP, 4 runs (99 to 101 atoms): 752 to 1,433 s each on 16 vCPUs (AMD EPYC)."]}